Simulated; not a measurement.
{"film": "amorphous In–Ga–Zn oxide (In:Ga:Zn = 10:1:1)", "defect": "one H in an oxygen vacancy", "method": "Plane-wave PAW DFT in VASP 6.6.1, with the potentials In_d, Ga_d_GW, Zn, O and H, at 450 eV, in a periodic amorphous cell of about 72 metal atoms, made self-consistent at the one k-point (¼, ¼, ¼). Each run begins with a rough one in PBEsol, which in a charged cell gives a BRMIX warning, as it starts from neutral atoms. Every run is a single point at a structure that r²SCAN relaxed in our DFT code, in a cell that a learned potential had quenched. A defect's structure is a minimum from a search about one site. It needn't be the lowest there, nor its charge the stable one. The cell has one defect for about 100 O, and a uniform background cancels any charge. Its O are matched to the perfect film's by the least movement, which also names any vacant site, and a distance from the defect is from the nearest of that site and its H. r²SCAN and LAK are meta-GGAs, and HSE06 is a screened hybrid. A quadrupole coupling, as NMR sees it, is C_Q = eQV_zz/h, where V_zz is the largest principal value in size of the electric field gradient at the nucleus, with the atoms at rest and no spin. η is that tensor's asymmetry, from 0 to 1, and near 1 the sign of C_Q means little. Q is 2.85783 for ²H, −25.58 for ¹⁷O, 772 for ¹¹⁵In, 107 for ⁷¹Ga and 122 for ⁶⁷Zn, in mb (Pyykkö, Mol. Phys. 116, 1328, 2018), the last good to 8%. The cores are frozen, so their polarisation is left out. The atoms described are any H, any hydroxyl's O, the nearest metal to any H on metal and, where electrons are trapped, the nearby metal or pair of metals whose spheres gain most s electrons in r²SCAN. Beside an H, those must also match the metals that hold the electrons in our DFT code. If that leaves no O or no metal, the most changed one is added, which is that within 4 Å whose 1s level the defect moves most, up or down. In, Ga and Zn count as bonded to O within 2.65, 2.35 and 2.5 Å, and to H within 2.45, 2.2 and 2.25, and H to O within 1.3.", "film's_making": "The film is modelled by 7 cubic, periodic and stoichiometric cells of 177 atoms, with no surface and no hydrogen of their own. A learned potential cooled each from a melt, at 30 K/ps from 1,900 to 700 K, at no pressure. Most compositions were cooled more slowly, but those like this one then tend to crystallise. 1 more of this film's cells was dropped for beginning to crystallise. r²SCAN relaxed the cells to zero pressure, though a cube keeps a shear stress of about 1 GPa, and aged them: it put a vacancy (neutral, and +2) or a proton at each O, or a hydride beside each metal atom, relaxed, undid that and relaxed again, and kept any form that was over 0.04 eV lower with no O–O or metal–metal bond. A wider search can still find lower ones. A sputtered or ALD film isn't made so, and its structure may differ.", "known_errors": "Against PySCF's r²SCAN with all electrons in 11 small molecules, the gradients at In, Ga and Zn were on average 10 to 12% too small with the usual potentials, and 2 to 4% with semicore ones, which free the next s and p shells. With either they were about 4% too small at O, and 3% too large at H. In four cells of amorphous InGaZnO₄, semicore potentials raised In's by 10%, Ga's by 9% and Zn's by 4%. No value here is corrected for that. In five defects' cells with the usual potentials, a cutoff of 600 eV or four k-points moved an element's in r²SCAN by under 1% on average. No larger cell was tried, and no second code has repeated a film.", "lab_check": "Against seven measured couplings of Zn, Ga and O in crystalline oxides and hydroxides, r²SCAN's median miss was 20%, which misses our bar of 15%, LAK's 20% and HSE06's 18%. r²SCAN's were 20 to 26% too small at three Ga, 43% at the one Zn, and up to 17% too large at three O. With semicore potentials, which we tried afterwards, its median miss was 18%. We found none at In or H, or in a film.", "series": "Quadrupole couplings: single H atoms in oxygen vacancies in amorphous In–Ga–Zn oxide (In:Ga:Zn = 10:1:1)", "cell": {"name": "cell 1, site 130", "atoms_with_no_defect": "In60 Ga6 Zn6 O105", "side_Å": 13.34, "film's_density_g/cm³": 6.57}, "charge": "−1", "hydrogen_is": "H on metal", "metals_about_the_vacant_site_in_the_perfect_film": "In3", "atoms_within_4_Å_of_the_defect_or_described_below,_by_their_numbers_in_this_cell,_xyz_in_Å": "the vacant site: 1.67 1.30 -1.72; H 176: 0.00 0.00 0.00; Ga 60: 1.97 1.93 -3.16; In 48: -0.26 1.51 -0.85; In 50: 2.03 -0.79 -1.43; In 18: 3.63 1.92 -0.83; O 165: 0.09 -1.53 -1.96; O 88: 3.83 2.11 -2.92; O 101: 0.66 2.42 1.17; In 3: -0.73 -2.68 -0.33; Zn 67: 1.16 -1.55 2.07; O 93: -0.67 -2.25 1.67; O 133: 3.10 0.72 0.74; O 123: -2.34 1.73 -0.34; O 103: 1.56 0.90 -4.63; O 167: 2.23 -1.94 0.44; O 161: 4.15 -0.38 -1.28; O 116: 0.65 0.32 2.96; O 84: -1.14 1.18 -2.94; O 124: -0.36 3.55 -1.10; O 154: 1.56 3.70 -3.77; In 33: -0.72 2.03 2.77; O 170: 3.53 3.98 -0.36; O 153: -2.52 -2.09 -1.36; O 86: -2.37 0.88 2.54; In 12: 2.26 1.53 2.38; In 14: -1.88 -0.80 -3.02; In 16: -2.48 -1.27 2.65; Ga 64: -3.46 1.40 1.14; In 54: 0.29 4.89 -2.61", "about_this_form": ["A wider search in r²SCAN has since found a lower form at this site and charge.", "In r²SCAN this form's highest filled level lies over the conduction edge or within 0.3 eV of it, so in a larger cell the band may take its electrons.", "Its H is bonded as at charge +1, and metals nearby trap the two further electrons. Except in Ga-rich films with no In, such forms nearly always lie over their site's form at +1 in HSE06, even with the Fermi level at the conduction edge."], "nuclei": [{"nucleus": "²H of atom 176", "is": "an H on metal", "neighbours_(and_how_many_O_each_metal_has)": "In at 1.75 Å (4 O); nearest O at 2.49 and 2.77 Å", "C_Q_MHz": {"r²SCAN": 0.056, "LAK": 0.059, "HSE06": 0.057}, "η": {"r²SCAN": 0.07, "LAK": 0.07, "HSE06": 0.08}}, {"nucleus": "¹⁷O of atom 88", "is": "the most changed O within 4 Å", "neighbours_(and_how_many_O_each_metal_has)": "Ga at 1.88 Å (3 O), In at 2.10 Å (5 O), In at 2.14 Å (5 O)", "from_the_defect_Å": 2.59, "in_the_perfect_film": "Ga at 1.83 Å (4 O), In at 2.10 Å (5 O), In at 2.13 Å (6 O)", "moved_from_there_Å": 0.1, "in_the_perfect_film_in_r²SCAN": {"C_Q_MHz": -4.03, "η": 0.92}, "C_Q_MHz": {"r²SCAN": 4.71, "LAK": 4.32, "HSE06": 4.89}, "η": {"r²SCAN": 0.82, "LAK": 0.88, "HSE06": 0.8}}, {"nucleus": "¹¹⁵In of atom 48", "is": "the nearest metal to an H on metal", "neighbours": "O at 2.06, 2.15, 2.30 and 2.40 Å; H at 1.75 Å; nearest metal Ga at 3.24 Å", "from_the_defect_Å": 1.75, "in_the_perfect_film": "O at 2.09, 2.12, 2.14, 2.18, 2.28 and 2.29 Å; nearest metal In at 3.28 Å", "moved_from_there_Å": 0.04, "s_electrons_gained_in_r²SCAN": 0.11, "in_the_perfect_film_in_r²SCAN": {"C_Q_MHz": 219, "η": 0.42}, "C_Q_MHz": {"r²SCAN": -481, "LAK": -473, "HSE06": -503}, "η": {"r²SCAN": 0.3, "LAK": 0.31, "HSE06": 0.29}}, {"nucleus": "⁷¹Ga of atom 60", "is": "a metal with a share of the trapped electrons", "neighbours": "O at 1.84, 1.88 and 1.91 Å; nearest metal In at 2.86 Å", "from_the_defect_Å": 1.61, "in_the_perfect_film": "O at 1.81, 1.83, 1.87 and 1.88 Å; nearest metal In at 2.95 Å", "moved_from_there_Å": 0.31, "s_electrons_gained_in_r²SCAN": 0.07, "in_the_perfect_film_in_r²SCAN": {"C_Q_MHz": 15.0, "η": 0.97}, "C_Q_MHz": {"r²SCAN": -12.9, "LAK": -12.6, "HSE06": -13.1}, "η": {"r²SCAN": 0.85, "LAK": 0.94, "HSE06": 0.9}}], "other_atoms_within_4_Å": {"columns": "the atom (and its neighbours), its distance from the defect in Å, C_Q in MHz in the perfect film in r²SCAN, the same here in r²SCAN, LAK and HSE06, and η here in r²SCAN", "rows": ["In 50 (4 O, was 5 O) 2.14 253 206 208 220 0.83", "In 18 (5 O, was 6 O) 2.24 -194 -255 -253 -269 0.85", "O 165 (In3Zn, was In3) 2.49 4.62 2.15 2.04 2.24 0.93", "O 101 (In4) 2.77 1.17 1.93 1.86 1.99 0.39", "In 3 (5 O) 2.79 115 -173 -173 -186 0.12", "Zn 67 (4 O) 2.83 24.4 22.5 23.1 22.8 0.20", "O 93 (In3Zn) 2.88 1.76 2.75 2.57 2.89 0.37", "O 133 (In3) 2.90 3.79 4.34 3.98 4.60 0.45", "O 123 (In2GaZn) 2.92 3.48 2.50 2.33 2.70 0.34", "O 103 (In2Ga) 2.94 4.74 4.06 3.78 4.28 0.33", "O 167 (In3Zn) 2.99 -2.18 -1.92 -1.86 -1.93 0.75", "O 161 (In4) 3.03 2.53 2.81 2.65 2.90 0.79", "O 116 (In3Zn) 3.05 2.15 2.21 2.05 2.34 0.37", "O 84 (In2Ga) 3.08 -4.61 5.45 5.12 5.65 0.64", "O 124 (In3Zn) 3.10 -1.91 2.37 2.15 2.52 0.78", "O 154 (In2Ga) 3.16 6.60 6.43 6.00 6.71 0.12", "In 33 (5 O) 3.51 190 187 184 196 0.79", "O 170 (In3) 3.53 -4.49 -4.46 -4.14 -4.72 0.88", "O 153 (In4) 3.55 3.31 2.51 2.26 2.73 0.23", "O 86 (In2Ga) 3.59 4.17 4.48 4.08 4.76 0.40", "In 12 (5 O) 3.62 205 199 197 209 0.51", "In 14 (6 O, was 5 O) 3.64 -181 -154 -152 -161 0.85", "In 16 (6 O) 3.84 178 174 172 183 0.62", "Ga 64 (5 O) 3.90 -22.0 -22.8 -23.0 -23.6 0.71", "In 54 (5 O) 3.94 -117 -155 -152 -166 0.81"]}, "run_times": ["r²SCAN ground state, with core levels and field gradients, in VASP, 2 runs (177 atoms): 506 to 693 s each on 16 vCPUs (AMD EPYC).", "LAK ground state, with core levels and field gradients, in VASP (177 atoms): 641 s on 16 vCPUs (AMD EPYC).", "HSE06 ground state, with core levels and field gradients, in VASP (177 atoms): 2,158 s on 16 vCPUs (Intel Xeon)."]}